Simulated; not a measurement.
{"formula": "Sc3SnC", "space_group": "Pm-3m", "property": "barrier to an atom's migration", "of": {"atom": "Sc", "mechanism": "interstitial", "path": "the easiest that leads in all three directions"}, "method": {"name": "r²SCAN in a supercell, on paths from nudged elastic bands in the learned potential PET-MAD", "program": "The DFT code, with UPET 0.3.1 and ASE 3.30 for the paths", "known_error": ""}, "notes": ["The barrier is the least energy, above the lowest form of one isolated interstitial, at which the hops that were found join into one network in three directions. The energy to make the interstitial, its binding to other defects, and zero-point motion are left out.", "The supercell has 80 atoms and repeats every 12.8 Å, with the crystal's lattice held. The interstitial is neutral, since the crystal is a metal.", "The potential's own figures, the hops' lengths and the size corrections come from structures that the learned potential PET-MAD relaxed and DFT didn't. The potential was trained on r²SCAN.", "Each energy has its own size correction, for the strain between the defect and its periodic copies, which the potential finds in a cell of 320 atoms.", "The search follows a limited number of forms and hops, and can miss a lower path.", "Fixed settings of the search for hops, unless a run says otherwise: BFGS relaxes the defect's forms to 0.015 eV/Å or for 150 steps, whichever comes first. Each hop is first relaxed halfway along, in up to 5 of the roomiest ways past the atoms in between. Only hops that may bear on a barrier, and a few more, get a band, by one of those ways. Another way gets one only if its middle lies below that band's top, so a lower way can be missed. A band starts with 5 to 9 images between its ends, and has springs of 1 eV/Å² and the improved tangent. FIRE moves it to 0.3 eV/Å or for 25 steps, and then, with its top image climbing and looser limits for the others, to 0.04 eV/Å or for 80 steps. A band that passes a resting place is split there. A top image that hasn't settled is then moved on its own, by BFGS. A hop is given up if its ends relax to other places, if over 0.12 eV/Å is left on its top image, or if an atom jumps over 2.2 Å between images. In a larger cell BFGS relaxes each form and saddle to 0.01 eV/Å or for 110 steps, with a saddle kept from moving along its unstable mode, or along its band if none is found. It counts as lost there if its fastest atom's distance to one of its 4 nearest neighbours changes by over 0.3 Å. Any band still running 120 minutes into the search is stopped, and so is any relaxation at 180 minutes.", "Fixed settings of the denser bands in PET-MAD: up to 12 hops that still have no saddle, and may decide the easiest path or the barrier that was asked for, get such bands from two starts, and keep the lower. Those have 7 to 35 images between their ends, whatever number the run has set, and springs of 5 eV/Å². FIRE moves them whole for up to 250 steps, and only then do their top images climb, by BFGS. They are given up 220 minutes into the search, and in this potential the search's other two limits on time are 180 minutes longer than usual.", "Fixed settings of DFT's correction of a hop: it takes up to 10 quasi-Newton steps, which start from the potential's force constants and move no atom over 0.2 Å. They end once the next is predicted to change the energy by under 0.02 eV, or 0.06 after the last that is allowed, and that change is added. A saddle whose first forces reach 0.15 eV/Å (rms) is also tested by a step off it, if any step is left.", "The values leave out spin–orbit coupling."], "values": {"barrier_in_all_three_directions_eV": 1.03, "hops_calculated_in_DFT": [{"between": "two like forms of the interstitial", "only_turns_in_place": true, "atoms_move_by_Å": [1.59, 1.59], "saddle_above_the_lowest_form_eV": 1.03}], "neighbours_of_the_atom_that_moves_farthest": {"at_the_limiting_saddle": "2 C at 2.42 Å, 1 Sn at 2.60 Å and 1 Sc at 2.06 Å", "nearest_other_atom_there": "Sc at 2.91 Å", "nearest_C_there_had_they_not_moved": "2.49 Å"}, "size_correction_in_the_barrier_eV": -0.14, "by_the_learned_potential_alone": {"barrier_in_all_three_directions_eV": 1.04, "energies_along_the_limiting_hop_without_size_correction_eV": [0.0, 0.2, 0.71, 1.18, 0.79, 0.24, 0.01], "limiting_hop_bows_by_Å": 0.3}}, "structure": {"cell": {"a": 4.523}, "sites": [["Sc", "3c", 0, 0.5, 0.5], ["Sn", "1a", 0, 0, 0], ["C", "1b", 0.5, 0.5, 0.5]], "relaxed_in": "r²SCAN", "starting_structure": "a calculated one from the Materials Project"}, "ground_state": {"method": "r²SCAN", "program": "dft", "energy_above_hull_meV_per_atom": 0, "magnetic_order": "none"}, "notes_on_the_results": {"notes": ["As the potential relaxes it, without DFT, the interstitial is a pair of Sc atoms 2.24 Å apart, in place of one on a site of Sc.", "The path also needs 1 other kind of hop, with a lower saddle, which this calculation left to the potential.", "On the potential's interstitial and saddle, r²SCAN found forces of 0.16 eV/Å (rms). Relaxing them in r²SCAN moved atoms by up to 0.09 Å. That took 1 step for the interstitial and 1 step for the saddle.", "Of 4 candidate hops, the potential has a finished band for 3. The search dropped 1 of the 4 beforehand, for lying over about 5 eV halfway or for sliding to another resting place. With no correction for the cell's size, it has the limiting hop's top at 1.18 eV. The lowest hop that this calculation left to the potential is one in which 3 atoms move together, by 1.61, 1.12 and 1.12 Å, with its top at 0.49 eV.", "The easiest path, which crosses the crystal in the ab plane, takes 0.54 eV, by a calculation that rests partly on structures which only the potential relaxed.", "In the supercell the potential has 0.49 eV for the saddle that limits its own easiest path, and on the same structures, with no atom moved, a second potential, PET-OMat, has 0.45 eV."]}, "run_times": {"this_property": ["The learned potential PET-MAD, relaxations and nudged elastic bands for an interstitial's hops, then single points of the smaller cell in PET-OMat (81 atoms, at least 3 paths, minima and saddles relaxed again with 321 atoms): 4.7 min on 16 vCPUs (AMD EPYC).", "The learned potential PET-MAD, finite-difference Hessian to precondition DFT's steps, 2 runs (81 atoms): 1.7 to 2.5 min each on 4 vCPUs (AMD EPYC).", "r²SCAN single point, 5 runs (81 atoms, 4×4×4 k-mesh): 85 s to 4.3 min each on 16 vCPUs (AMD EPYC), summing to 13 min.", "Together these used 4.9 vCPU-hours."]}}